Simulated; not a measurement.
{"formula": "GeClF", "space_group": "P1", "property": "effective masses", "method": {"name": "r²SCAN+rVV10 without spin–orbit coupling or phonons, as the bare bands' conductivity masses, averaged over each edge's carriers at 300 K", "program": "The DFT code and BoltzTraP2 26.3.1", "known_error": "In our tests against HSE06 with spin–orbit coupling, r²SCAN's mean masses were 8% off for the electrons of 12 semiconductors and 13% off for the holes of nine, which were mostly too light."}, "notes": ["A carrier's mass is the harmonic mean over directions.", "The distance to the next band is the least at one k-point, among the states within 0.1 eV of the edge.", "Coordinates of k are in the reciprocal axes of the conventional cell.", "The remaining notes are on the crystal's structure and ground state.", "The gap of a halide in r²SCAN+rVV10 is typically 25 to 35% too narrow, by our tests."], "caution": "The crystal's structure or ground state is in some doubt; see the notes after the results.", "structure": {"cell": {"a": 4.489, "b": 5.408, "c": 5.869, "alpha": 80.05, "beta": 87.55, "gamma": 66.63}, "sites": [["Ge", "1a", 0, 0, 0], ["Ge", "1a", 0.4469, 0.253, 0.5125], ["Cl", "1a", 0.2869, 0.5602, -0.0482], ["Cl", "1a", 0.6979, 0.8428, 0.3338], ["F", "1a", 0.1023, 0.1573, 0.5894], ["F", "1a", 0.6467, 0.0129, 0.8075]], "relaxed_in": "r²SCAN+rVV10", "starting_structure": "a calculated one from the Alexandria database"}, "values": {"electron_mass_mₑ": 1.6, "electron_masses_by_direction_mₑ": {"at 9° from [1−1−1]": 1.0, "at 21° from [101]": 1.9, "at 16° from [11−1]": 2.6}, "electron_density_of_states_mass_mₑ": 5.4, "effective_density_of_conduction_states_at_300_K_per_cm3": 3.2e+20, "conduction_bottom_at": "near k = (0.02, 0.39, −0.36)", "distance_to_the_next_conduction_band_eV": 0.21, "hole_mass_mₑ": 2.5, "hole_masses_by_direction_mₑ": {"at 19° from b": 1.2, "at 18° from [10−1]": 3.2, "at 22° from the normal to the bc plane": 11}, "hole_density_of_states_mass_mₑ": 6.1, "effective_density_of_valence_states_at_300_K_per_cm3": 3.8e+20, "valence_top_at": "near k = (0.15, 0.45, 0.43)", "distance_to_the_next_valence_band_eV": 0.24}, "ground_state": {"method": "r²SCAN+rVV10", "program": "dft", "energy_above_hull_meV_per_atom": 33, "magnetic_order": "none"}, "notes_on_the_results": {"notes": ["The remaining notes are on the crystal's structure and ground state.", "The crystal's relaxation moved far from the starting structure."]}, "run_times": {"this_property": ["r²SCAN+rVV10 single point with band energies, 5 runs (6 atoms, 80 k-points): from 7 s to 16 s (both of those: bands at 320 k-points) on 16 vCPUs, summing to 54 s.", "r²SCAN+rVV10 single point with band energies (6 atoms, 80 k-points, bands at 2 k-points): 7 s on 4 vCPUs (Intel Xeon).", "BoltzTraP2, band interpolation and Boltzmann transport (6 atoms, 4 bands, 752 irreducible k-points): 14 s on 4 vCPUs (Intel Xeon).", "Together these used 16 vCPU-minutes."]}}